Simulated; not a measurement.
{"formula": "LaPtGa2", "space_group": "Cmcm", "property": "electric field gradients and quadrupole couplings", "method": {"name": "r²SCAN", "program": "dft", "known_error": "These runs use's own PAW data, which differ from the ground state's."}, "notes": ["The gradients are for atoms at rest. Vzz is the tensor's principal value of largest size. A coupling is the size of eQVzz/h, for the isotope's tabulated quadrupole moment Q (Stone, IAEA, INDC(NDS)-0833, 2021). A site's number counts its element's sites in the structure's order.", "Spin–orbit coupling is left out, which can move the gradients at and beside Pt. In our tests it moved some heavy elements' by next to nothing, and Bi's in Bi₂Se₃ by over half.", "We haven't compared a gradient at Pt with measurement, so the known error doesn't cover it."], "caution": "Some of these results are doubtful; see the notes after them.", "structure": {"cell": {"a": 4.457, "b": 16.279, "c": 9.236}, "sites": [["La", "4a", 0, 0, 0], ["La", "4c", 0, 0.2008, 0.25], ["Pt", "8f", 0, 0.3541, 0.5072], ["Ga", "4c", 0, 0.4074, 0.25], ["Ga", "4c", 0, 0.565, 0.25], ["Ga", "8f", 0, 0.1948, 0.6031]], "relaxed_in": "r²SCAN", "starting_structure": "a calculated one from the Alexandria database"}, "values": {"sites": {"La1": {"Vzz_1e21_V_per_m2": 9.53, "asymmetry": 0.89, "isotope": "139La", "quadrupole_coupling_size_MHz": 47.5, "highest_NQR_line_MHz": 9.3}, "La2": {"Vzz_1e21_V_per_m2": 6.83, "asymmetry": 0.77, "isotope": "139La", "quadrupole_coupling_size_MHz": 34.0, "highest_NQR_line_MHz": 6.83}, "Pt": {"Vzz_1e21_V_per_m2": 19.1, "asymmetry": 0.75, "Vzz_axis": "towards a neighbouring Ga"}, "Ga1": {"Vzz_1e21_V_per_m2": 10.9, "asymmetry": 0.67, "isotope": "69Ga", "quadrupole_coupling_size_MHz": 45.1, "highest_NQR_line_MHz": 24.2}, "Ga2": {"Vzz_1e21_V_per_m2": -2.66, "asymmetry": 0.12, "isotope": "69Ga", "quadrupole_coupling_size_MHz": 11.0, "highest_NQR_line_MHz": 5.52}, "Ga3": {"Vzz_1e21_V_per_m2": 7.89, "asymmetry": 0.36, "isotope": "69Ga", "quadrupole_coupling_size_MHz": 32.6, "highest_NQR_line_MHz": 16.7}}}, "ground_state": {"method": "r²SCAN", "program": "dft", "energy_above_hull_meV_per_atom": 45, "magnetic_order": "none"}, "notes_on_the_results": {"notes": ["By Löwdin's projections in the DFT code, Pt's d orbitals hold 8.95 electrons, and dxy + dx²−y² − (dxz + dyz)/2 − dz² is −0.04, with z along the axis of Vzz. These counts move charge from anions to cations, so they compare only between sites with like neighbours, and to about 0.03 electron. A positive imbalance makes Vzz more positive, but uneven p orbitals, which aren't counted, often outweigh it.", "The gradient at Pt is what is left of large parts that cancel.", "At La1, La2, Ga1, Ga2 and Ga3, a coarser mesh of k-points may change the gradient by up to a quarter, or by 0.04 × 10²¹ V/m² where it is small.", "Where the asymmetry is near 1, Vzz's sign and axis say little.", "The remaining notes are on the crystal's structure and ground state.", "The crystal lies 45 meV per atom above another structure of this formula, one built by analogy with a form of LaAuGa₂, in space group Cmcm too but with its atoms arranged differently."]}, "run_times": {"this_property": ["r²SCAN single point with electric field gradients (16 atoms, 600 k-points): 3.5 min on 4 vCPUs (Intel Xeon).", "r²SCAN single point with electric field gradients on a coarser k-mesh as a check (16 atoms, 270 k-points): 2.1 min on 4 vCPUs (Intel Xeon).", "r²SCAN single point (16 atoms, 270 k-points): 45 s on 16 vCPUs (Intel Xeon).", "Together these used 34 vCPU-minutes."]}}